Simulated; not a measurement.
{"fragment": "CH2N", "formula": "CH2N", "face": "Ir(111)", "about": "Part of a network of reactions for the thermal atomic layer deposition of Ir on itself. The slab was cut from the crystal at rev-vdW-DF2's lattice (a = 3.859 Å), and is 11.1 Å thick, with its lowest 67% of atoms held. In rev-vdW-DF2's tests of this slab with Cl, CO and an adatom, a finer k-mesh than the energies' moved an energy of adsorption by up to 0.02 eV (1.0%), a wider cell (where the site was the same) by 0.05 eV (2.3%), and more held layers by 0.06 eV (2.9%), where the percentages are of those energies' mean size.", "method": "Plane-wave PAW DFT. rev-vdW-DF2 made the structures and vibrations, from starts that learned potentials proposed, and r²SCAN+rVV10, optB88-vdW and RPBE are single points on those structures. optB88-vdW is close kin to rev-vdW-DF2, so their agreement shows little, and RPBE has no dispersion, so it binds large fragments too weakly. A star marks what is adsorbed. Each fragment is alone in its cell on a clean face, where a film that grows is crowded and rough. Energies are electronic, with no zero-point energy unless they say so. The slab is Ir96, with its lowest 64 atoms held, in a cell of 1.03 nm² by 27.5 Å, with a dipole correction. Its k-mesh is 2×2 shifted for structures and 3×3 shifted for energies, which are extrapolated from a Gaussian smearing of 0.2 eV. Each energy had a search for lower electronic states. rev-vdW-DF2's also tested for a magnet, and the other methods have spin only where it found one. Free molecules and solids were relaxed in rev-vdW-DF2 too, in cells and meshes of their own, and each method has one cutoff for them and the slab. Atoms count as bonded within 1.22 times the sum of their covalent radii plus 0.1 Å, and hollows of different stacking aren't told apart. Wavenumbers are with the slab held still, so by the reduced mass the stretch of a bond to one of its atoms is too low, by up to about half where that atom is much the lighter.", "search": "The learned potential PET-MAD relaxed 40 starts, which were made by docking it at random sites. It then tried 16 changes to the lowest. Another learned potential relaxed 96 more starts. DFT relaxed 3 of the proposed structures.", "known_errors": ["Against 9 binding energies of H, O and small molecules on Ru, Rh and Ir, derived from measurements, the mean absolute error was 0.33 eV (29% of the mean size) in rev-vdW-DF2, 0.49 (43%) in r²SCAN+rVV10, 0.33 (29%) in optB88-vdW and 0.29 (25%) in RPBE. In rev-vdW-DF2, all of them were too strong. RPBE's error is mostly that of NH₃ and two alkanes, which it binds too weakly or not at all. In rev-vdW-DF2, 7 differences between them of over 0.2 eV (0.61 on average) were 25% off, and 100% had the right sign. So rev-vdW-DF2 missed our pass mark (0.2 eV and 25%, with differences under 50% off and 85% right in sign). Trends between faces are barely tested. No measured case had a halogen, a precursor or a large ligand, or was on Mo or a compound.", "A random 75 early fragments were searched again, about three times as hard and from another seed. In rev-vdW-DF2 that found a state over 0.1 eV lower (3% of a mean formation energy) in 6 of them, by at most 0.8 eV. The larger ones among them had had about 50 to 65 starts on PET-MAD, where later ones have 112."], "formation_energy_eV": {"reaction": "CH4(g) + NH3(g) → CH2N* + 2.5 H2(g)", "rev-vdW-DF2": 1.02, "r²SCAN+rVV10": 1.06, "optB88-vdW": 1.05, "RPBE": 1.89, "range": "0.87 eV, 69% of their mean size (0.04 eV without RPBE)", "signs": "agree"}, "in_rev-vdW-DF2": {"bonded": "C to 1 Ir; N to 3 Ir", "bonds_to_the_slab_Å": {"C1–Ir(s)": [2.16], "N4–Ir(s)": [2.01, 2.01, 2.13]}, "own_bonds_Å": {"C1–H2": 1.09, "C1–H3": 1.09, "C1–N4": 1.38}, "bader_charge_e": -0.49, "bader_charges_e": {"C1": 0.34, "H2": 0.07, "H3": 0.07, "N4": -0.98}, "work_function_eV": {"clean": 5.75, "with_it": 5.24}, "d_band_centre_of_the_bonded_atoms_when_clean_eV": -2.13, "largest_move_of_a_slab_atom_Å": 0.17, "wavenumbers_cm-1": "199 277 406 443 471 723 938 1087 1195 1420 2994 3094", "poses_and_their_eV_above_it_on_the_structures_mesh": [["C to 1 Ir; N to 3 Ir", 0.0], ["C to 1 Ir; N to 3 Ir", 0.14], ["N to 2 Ir", 0.41]], "structure_Å": "C1 0.00 0.00 2.17; H2 0.29 0.91 2.70; H3 -0.64 -0.71 2.70; N4 0.93 -0.54 1.31; Ir(s) -0.60 0.35 0.13; Ir(s) 0.87 -2.14 0.09; Ir(s) 2.29 0.31 0.09"}, "run_times": ["a search for a fragment's poses with the learned potential PET-MAD (100 atoms): 245 s on 16 vCPUs (AMD EPYC).", "relaxations with a learned potential, and not DFT (100 atoms): 4 s on one shared H100.", "rev-vdW-DF2 relaxation of a slab, 4 runs (96 to 100 atoms): 58 to 157 s each on 16 vCPUs (AMD EPYC).", "rev-vdW-DF2 single point on a slab, with a search for lower electronic states, 3 runs (96 to 100 atoms): 30 to 683 s each on 16 vCPUs (AMD EPYC).", "r²SCAN+rVV10 single point on a slab, with a search for lower electronic states, 2 runs (96 to 100 atoms): 206 to 369 s each on 16 vCPUs (AMD EPYC).", "optB88-vdW single point on a slab, with a search for lower electronic states, 2 runs (96 to 100 atoms): 52 to 105 s each on 16 vCPUs (AMD EPYC).", "RPBE single point on a slab, with a search for lower electronic states, 2 runs (96 to 100 atoms): 39 to 107 s each on 16 vCPUs (AMD EPYC).", "rev-vdW-DF2 force constants of an adsorbate by finite differences in the DFT code (100 atoms): 830 s on 16 vCPUs (AMD EPYC)."]}